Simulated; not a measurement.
{"formula": "FeCo2CuN", "space_group": "P4/mmm", "property": "optical response and colour of a metal", "method": {"name": "r²SCAN", "program": "dft", "known_error": "In our tests on 21 metals, its reflectance near 633 nm missed the measured one by 4 percentage points in the median, but by 19 to 28 in copper, TiN and AuAl₂, and in an earlier test by 38 in VN."}, "notes": ["The spectrum is that of independent particles, without local fields or spin–orbit coupling. The free electrons' damping isn't calculated, but taken as 0.1 eV. The transitions between bands are smeared by 0.1 eV, and their lifetimes, which would smooth peaks and dips, are left out.", "A reflectance is a flat surface's at normal incidence, and the colour is that of its mirror reflection in daylight. They and ε are means over polarisations. The film is free-standing and has that mean ε, and the sunlight is AM1.5G. The sphere is far smaller than the wavelength, and a value for a range is a mean over photon energy.", "r²SCAN puts the filled d bands of Cu too high, so any transitions from them begin too low, in a true metal by some tenths of an eV. These are the figures of the magnetic order that is given, and can change much with that order. The plasma energy and colour can be far off if the moments are false.", "The lowest plasmon is taken as the first energy at which ε₁ rises through zero with an ε₂ under 2, or under 5 if that zero is sharp. The strongest peak of energy loss can lie far higher. Over 8 eV ε₁ often grazes zero, so the plasmon can be many eV wide, and another zero could have counted. Its energy hasn't been tested against measurement.", "The remaining notes are on the crystal's structure and ground state.", "r²SCAN can give a metal moments that are too large, or that the real one lacks, and can choose the wrong order.", "r²SCAN puts the magnetic metals Cr, Fe and Co too low in energy beside many of their compounds, so this crystal's energy above the hull may be too high."], "structure": {"cell": {"a": 3.715, "c": 3.795}, "sites": [["Fe", "1a", 0, 0, 0], ["Co", "2e", 0, 0.5, 0.5], ["Cu", "1c", 0.5, 0.5, 0], ["N", "1b", 0, 0, 0.5]], "relaxed_in": "r²SCAN", "starting_structure": "a calculated one from the Alexandria database"}, "values": {"unscreened_plasma_energy_of_free_electrons_eV": 3.73, "least_unscreened_plasma_energy_over_polarisations_eV": 3.34, "polarisation_of_plasmon_and_onset": "along c", "lowest_plasmon_eV": 12.66, "interband_onset_eV": null, "reflectance_percent": {"450 nm": 48, "550 nm": 50, "633 nm": 46, "650 nm": 47}, "permittivity_at_633_nm": {"ε1": 5.2, "ε2": 16}, "interband_ε2": {"0.5 eV": 26, "0.75 eV": 31, "1 eV": 29, "1.25 eV": 23, "1.5 eV": 15, "2 eV": 16, "3 eV": 11, "5 eV": 10}, "colour_CIELAB": {"L*": 75, "a*": -5, "b*": 1, "C*": 5}, "sunlight_absorbed_by_an_opaque_piece_percent": 48, "daylight_through_a_10_nm_film_percent": 24, "width_of_hyperbolic_range_eV": 0.0, "absorption_of_a_small_sphere_in_water_um2_per_um3": {"400 to 700 nm": 15, "700 to 1350 nm": 6.5}, "mean_interband_ε2_from_800_to_2500_nm": 25}, "ground_state": {"method": "r²SCAN", "program": "dft", "energy_above_hull_meV_per_atom": 108, "magnetic_order": "ferromagnetic"}, "notes_on_the_results": {"notes": ["The free electrons' plasma energy is 3.73 eV (3.3 across c and 4.4 along c). The plasmon is given for light polarised along c, where the crystal conducts best. That polarisation's ε₁ first rises through zero at 1.50 eV, but with an ε₂ of 14 that is too damped to count as a plasmon. The lowest zero that is sharp, or has little loss, is the plasmon at 12.66 eV.", "Up to 8 eV, the mean ε₂ of the transitions between bands has local peaks of 32 at 0.8 eV and 20 at 2.3 eV. For light polarised along c, the ε₂ of the transitions between bands is already over 1 at 0.3 eV, the lowest energy that is looked at, so no onset is given. A clear window, in which it stays under 1 just above the plasmon, is looked for only where the plasmon lies under 5 eV.", "The absorption of a small sphere of it in water has no strong, clear peak between 0.5 and 5 eV, but rises to 45 μm² per μm³ by 5 eV. The sphere's plasmon needs ε₁ near −3.5 and a small ε₂.", "From 0.60 eV to 1.50 eV, ε₁ is negative for one polarisation and positive for another, and that is the widest of several such stretches. But to count as hyperbolic it has to be larger in size than ε₂ in both, and no such range is 0.05 eV wide. Within that stretch it comes nearest at 0.77 eV, where ε is 12 + 32i across c and −14 + 39i along c."]}, "run_times": {"this_property": ["r²SCAN single point with independent-particle optics (5 atoms, 1,694 k-points, 847-point k-mesh for the optics, 75 bands, k·p interpolation between the k-points, spin-polarised): 82 s on 4 vCPUs (AMD EPYC)."]}}